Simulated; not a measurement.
{"material": "amorphous SiO₂/largely crystalline HfO₂ with an oxide layer of 75% Li and 25% Eu", "family": "dipole layers between amorphous silica and largely crystalline hafnia", "design": {"dopant": "Li", "codopant": "Eu", "share": 25}, "added_cations_1e14_per_cm2": {"Eu": 1.81, "Li": 5.44}, "method": "Learned potentials made this structure. NEP89 quenched the two films, and PET-MAD relaxed them, and then, with every mass set to 25 u, melted the middle of the stack at 5000 K, held it at 3200 K for 4.5 ps, cooled it to 1400 K in 9 ps and then to 100 K, and relaxed it. r²SCAN in VASP at 420 eV (PAW, Γ point, dipole correction) then relaxed it for up to 12 steps, towards 0.12 eV/Å. Atoms tagged 0 stayed where the potentials put them, and those tagged 2 moved as one body. A threshold shift is the vacuum step of a blank, which is the same stack with a layer of HfO₂, less this stack's. The learned potential is poor for open 4f shells, so it melted Y in place of Eu, and only the DFT relaxation tells the two apart. There Eu is trivalent, with its 4f electrons held in the core, so their levels are left out of the gap. Our DFT code has no PAW file of Eu, Gd or Yb with 4f in the core, so VASP calculated these cells. The undoped ones are our DFT code's.", "check_against_measurements": "This method missed its check: for six elements, differences between mean shifts were 0.32 V off, where 0.25 was allowed and predicting no change gives 0.44. That supports a large change's direction, and not its size. The other quantities are unchecked. No measured shift was compared for Eu. No measured shift was compared for Li.", "limits": "There is no silicon channel, gate metal or fixed charge, and the layer was put at the interface by hand. The potentials have no explicit long-range electrostatics. PET-MAD's energies favour large dipoles more than r²SCAN's do, so it probably exaggerates differences between layers. The slab's free faces can set its gap. The melt's height is fixed by an assumed volume for each oxide, which the added thickness mostly repeats.", "note": "This is one small glass. Its step scatters from glass to glass by 0.6 to 1.2 V, depending on the layer, so only the mean of many is a prediction. A state's shares are of its weight inside VASP's PAW spheres, and another division would give other shares.", "zero_of_the_shifts": "The blank only adds HfO₂ to HfO₂, which should shift nothing, yet its vacuum step lies 0.26 ± 0.05 V from that of the stack with no layer, for an unknown cause. So the zero of these shifts is unsure by about that much, and those from the blank were mostly more negative than the measured ones.", "threshold_shift_of_all_cells_V": {"mean": -0.708, "standard_error": 0.075, "cells": 128, "mean_from_the_stack_with_no_layer": -0.443}, "r2SCAN": {"vacuum_step_hafnia_less_silica_eV": 0.831, "slab_gap_eV": 4.029, "highest_filled_state_shares": {"Si": 0.0, "O": 0.94, "Hf": 0.05, "Eu": 0.0, "Li": 0.0}, "lowest_empty_state_shares": {"Si": 0.01, "O": 0.17, "Hf": 0.8, "Eu": 0.01, "Li": 0.0}, "threshold_shift_V": -1.228, "largest_force_left_eV_per_angstrom": 0.098, "dopants": {"Eu": {"effective_coordination_number": 6.02, "oxygen_bond_angstrom": 2.308, "share_of_its_oxygens_on_Si": 0.64, "share_of_its_oxygens_on_Hf": 0.64}, "Li": {"effective_coordination_number": 3.11, "oxygen_bond_angstrom": 1.932, "share_of_its_oxygens_on_Si": 0.69, "share_of_its_oxygens_on_Hf": 0.44}}, "Si_O_Si_bridges": 37, "oxygens_on_one_Si": 22, "O_O_bonds": 0}, "structure_from_the_learned_potentials": {"cell_angstrom": [10.5, 10.5, 29.0], "elements": "Si O O Si Si Si Si O O Si Si O Si O O O O O O Si O O Si O O O O Si O Si O Si O O O O O O Si O O O Si O Si O Si Si O Si O Si Si O O Si O O O O O O O Si O Si O O O O O O O O O O Hf O O O O O O Hf Hf O Hf Hf Hf Hf O Hf O O Hf Hf Hf O O O O O O Hf Hf O O O O O O O Hf O O Hf O O O O O Hf O Hf O O O O O O O Hf O Hf O Hf Hf O O O Hf O Hf Hf Eu Li O Li Li O O O O Li O Li Eu Li", "tags": "11100111110010101000110110011010100010101011100001110010100110110111010111121121121111111211121121112122112111212211122121112212122112112111221111111111111111", "positions_angstrom": [[9.221, 10.078, 14.094], [3.414, 5.114, 10.536], [0.923, 3.316, 14.29], [3.596, 3.694, 6.733], [5.059, 10.08, 8.553], [5.865, 5.387, 14.108], [5.518, 8.114, 13.28], [5.41, 1.789, 14.092], [1.021, 2.282, 11.852], [1.476, 8.059, 15.188], [6.963, 6.134, 8.32], [6.933, 4.547, 8.611], [9.074, 10.263, 11.068], [4.485, 0.013, 5.342], [6.091, 6.088, 17.518], [4.47, 0.942, 7.856], [1.562, 9.156, 14.062], [0.477, 1.61, 8.0], [4.698, 9.013, 7.405], [1.615, 8.083, 7.191], [4.497, 9.143, 12.589], [10.172, 5.868, 9.501], [4.222, 6.594, 6.685], [0.137, 4.732, 11.99], [8.664, 3.89, 10.5], [10.227, 4.294, 7.342], [6.672, 10.283, 8.719], [3.52, 9.556, 11.352], [3.262, 2.456, 10.333], [5.058, 1.201, 6.339], [4.985, 4.683, 15.304], [3.952, 9.093, 5.941], [10.125, 0.095, 9.862], [4.401, 7.62, 5.405], [2.312, 8.982, 5.982], [0.42, 6.954, 7.119], [6.26, 4.335, 12.988], [8.428, 6.353, 7.617], [2.993, 3.926, 9.61], [5.656, 6.439, 7.428], [9.863, 10.113, 12.542], [4.059, 3.789, 8.28], [2.628, 2.045, 11.796], [2.925, 7.832, 15.878], [7.42, 3.346, 9.591], [4.502, 2.638, 5.888], [7.608, 0.792, 7.82], [0.862, 3.185, 7.817], [8.03, 2.126, 8.692], [7.702, 7.516, 11.039], [0.649, 6.717, 14.738], [9.562, 5.192, 10.861], [9.959, 5.845, 7.858], [2.048, 3.235, 6.716], [7.902, 0.798, 11.226], [10.395, 0.1, 8.253], [6.901, 6.98, 9.716], [1.39, 3.783, 9.243], [3.802, 5.15, 6.084], [2.39, 8.493, 11.1], [6.758, 7.966, 12.251], [8.996, 0.065, 7.391], [8.652, 6.312, 11.618], [7.754, 2.48, 18.128], [0.916, 9.347, 7.992], [0.229, 3.317, 12.829], [6.193, 2.904, 10.534], [4.409, 9.899, 10.0], [6.688, 1.162, 6.504], [8.629, 8.749, 10.636], [2.917, 7.122, 7.6], [4.936, 6.601, 13.476], [6.927, 3.866, 18.231], [1.391, 3.734, 19.123], [1.411, 1.0, 19.214], [6.839, 0.222, 23.658], [6.514, 7.789, 16.437], [9.205, 2.865, 13.309], [8.769, 5.999, 22.018], [6.356, 5.998, 20.777], [2.911, 3.864, 16.728], [10.033, 3.958, 21.276], [3.645, 7.714, 20.073], [9.767, 2.608, 15.385], [1.033, 4.475, 17.313], [7.137, 6.18, 14.809], [5.931, 10.006, 18.823], [5.254, 6.791, 19.297], [0.192, 2.328, 20.188], [5.367, 5.799, 22.527], [9.205, 7.555, 19.902], [5.656, 2.202, 20.666], [0.525, 8.648, 16.502], [3.68, 9.39, 22.486], [10.19, 7.517, 18.069], [10.418, 5.857, 20.712], [7.706, 7.577, 21.311], [5.044, 2.441, 16.616], [4.862, 0.095, 17.196], [8.553, 7.105, 16.79], [6.752, 4.8, 23.501], [9.784, 9.757, 18.604], [0.472, 7.5, 21.782], [5.599, 9.841, 22.467], [2.734, 8.11, 17.875], [6.578, 8.339, 19.774], [7.513, 2.665, 21.568], [4.086, 0.232, 19.635], [2.9, 1.316, 15.633], [7.14, 9.484, 17.188], [2.091, 2.462, 21.402], [1.493, 6.418, 17.506], [2.844, 0.534, 21.23], [6.165, 7.87, 22.638], [3.961, 5.285, 18.908], [9.196, 6.566, 14.987], [4.268, 2.783, 19.152], [6.485, 0.254, 20.85], [4.725, 4.086, 21.504], [6.702, 1.428, 18.792], [3.613, 6.53, 23.029], [2.988, 4.059, 20.411], [2.351, 10.05, 17.482], [0.459, 0.188, 17.321], [8.648, 9.256, 21.929], [9.992, 0.79, 21.373], [10.072, 0.435, 15.27], [9.004, 2.386, 23.607], [9.716, 4.62, 16.022], [1.94, 5.625, 20.995], [4.56, 1.276, 22.054], [3.462, 1.337, 17.675], [8.034, 2.118, 16.538], [8.281, 0.915, 22.488], [7.848, 0.453, 14.064], [10.315, 9.282, 20.656], [8.406, 4.042, 22.703], [9.97, 5.531, 18.687], [1.178, 8.175, 19.287], [9.141, 2.447, 18.937], [2.563, 7.658, 21.785], [1.558, 9.589, 21.534], [3.831, 2.838, 14.843], [4.97, 4.271, 17.428], [6.366, 0.7, 15.712], [8.177, 5.271, 17.778], [2.897, 0.459, 11.948], [2.6, 6.707, 10.87], [4.834, 4.281, 11.661], [4.849, 8.206, 17.812], [5.878, 8.728, 14.754], [8.977, 8.496, 14.443], [3.357, 2.997, 12.862], [2.916, 10.297, 14.466], [0.492, 2.284, 16.912], [1.067, 9.172, 12.336], [7.08, 2.196, 12.622], [4.868, 2.185, 9.429]]}, "structure_after_r2SCAN": {"cell_angstrom": [10.5, 10.5, 29.0], "elements": "Si O O Si Si Si Si O O Si Si O Si O O O O O O Si O O Si O O O O Si O Si O Si O O O O O O Si O O O Si O Si O Si Si O Si O Si Si O O Si O O O O O O O Si O Si O O O O O O O O O O Hf O O O O O O Hf Hf O Hf Hf Hf Hf O Hf O O Hf Hf Hf O O O O O O Hf Hf O O O O O O O Hf O O Hf O O O O O Hf O Hf O O O O O O O Hf O Hf O Hf Hf O O O Hf O Hf Hf Eu Li O Li Li O O O O Li O Li Eu Li", "tags": "11100111110010101000110110011010100010101011100001110010100110110111010111121121121111111211121121112122112111212211122121112212122112112111221111111111111111", "positions_angstrom": [[9.351, 9.9, 14.005], [3.452, 5.016, 10.578], [1.075, 3.195, 14.204], [3.596, 3.694, 6.733], [5.059, 10.08, 8.553], [5.963, 5.279, 13.982], [5.565, 8.037, 13.229], [5.468, 1.643, 13.96], [1.077, 2.238, 11.742], [1.604, 7.854, 15.011], [6.963, 6.134, 8.32], [6.933, 4.547, 8.611], [9.132, 10.163, 11.016], [4.485, 0.013, 5.342], [6.299, 5.848, 17.336], [4.47, 0.942, 7.856], [1.669, 8.971, 13.898], [0.477, 1.61, 8.0], [4.698, 9.013, 7.405], [1.615, 8.083, 7.191], [4.481, 9.039, 12.581], [10.161, 5.847, 9.499], [4.222, 6.594, 6.685], [0.176, 4.687, 11.965], [8.663, 3.86, 10.497], [10.227, 4.294, 7.342], [6.672, 10.283, 8.719], [3.533, 9.455, 11.316], [3.269, 2.368, 10.244], [5.058, 1.201, 6.339], [5.135, 4.498, 15.158], [3.952, 9.093, 5.941], [10.19, 0.077, 9.855], [4.401, 7.62, 5.405], [2.312, 8.982, 5.982], [0.42, 6.954, 7.119], [6.371, 4.281, 12.824], [8.428, 6.353, 7.617], [2.995, 3.877, 9.611], [5.656, 6.439, 7.428], [9.961, 9.992, 12.447], [4.059, 3.789, 8.28], [2.674, 1.948, 11.72], [3.067, 7.615, 15.674], [7.415, 3.342, 9.577], [4.502, 2.638, 5.888], [7.608, 0.792, 7.82], [0.862, 3.185, 7.817], [8.03, 2.126, 8.692], [7.749, 7.48, 11.01], [0.758, 6.528, 14.544], [9.577, 5.151, 10.859], [9.959, 5.845, 7.858], [2.048, 3.235, 6.716], [7.919, 0.652, 11.12], [10.395, 0.1, 8.253], [6.901, 6.959, 9.716], [1.39, 3.783, 9.243], [3.802, 5.15, 6.084], [2.43, 8.375, 11.014], [6.788, 7.995, 12.173], [8.996, 0.065, 7.391], [8.668, 6.266, 11.629], [7.928, 2.261, 18.006], [0.916, 9.347, 7.992], [0.331, 3.25, 12.77], [6.183, 2.853, 10.478], [4.434, 9.839, 9.992], [6.688, 1.162, 6.504], [8.733, 8.646, 10.546], [2.917, 7.122, 7.6], [5.024, 6.505, 13.386], [7.078, 3.634, 18.134], [1.586, 3.508, 18.951], [1.654, 0.834, 18.96], [7.046, -0.034, 23.462], [6.705, 7.582, 16.299], [9.324, 2.77, 13.246], [8.976, 5.742, 21.821], [6.546, 5.756, 20.586], [3.066, 3.71, 16.552], [10.24, 3.702, 21.08], [3.866, 7.444, 19.906], [9.885, 2.409, 15.275], [1.173, 4.243, 17.156], [7.251, 6.062, 14.662], [6.125, 9.759, 18.682], [5.458, 6.549, 19.112], [0.405, 2.088, 20.02], [5.574, 5.542, 22.331], [9.413, 7.301, 19.721], [5.854, 1.977, 20.499], [0.683, 8.438, 16.334], [3.886, 9.134, 22.289], [10.385, 7.279, 17.894], [10.628, 5.606, 20.528], [7.913, 7.32, 21.115], [5.141, 2.237, 16.48], [5.015, -0.153, 17.099], [8.747, 6.898, 16.62], [6.958, 4.544, 23.305], [10.028, 9.522, 18.458], [0.678, 7.243, 21.585], [5.806, 9.585, 22.271], [2.919, 7.848, 17.678], [6.78, 8.076, 19.584], [7.72, 2.409, 21.372], [4.268, -0.07, 19.477], [3.012, 1.098, 15.539], [7.329, 9.255, 17.066], [2.298, 2.205, 21.206], [1.65, 6.19, 17.287], [3.05, 0.277, 21.034], [6.372, 7.613, 22.441], [4.177, 5.03, 18.75], [9.323, 6.356, 14.812], [4.428, 2.498, 19.02], [6.692, -0.002, 20.654], [4.932, 3.829, 21.308], [6.869, 1.184, 18.608], [3.82, 6.274, 22.833], [3.185, 3.804, 20.232], [2.526, 9.77, 17.33], [0.658, -0.038, 17.157], [8.855, 9.0, 21.733], [10.199, 0.534, 21.176], [10.227, 0.241, 15.16], [9.211, 2.129, 23.411], [9.807, 4.426, 15.868], [2.147, 5.368, 20.799], [4.766, 1.02, 21.858], [3.615, 1.066, 17.574], [8.19, 1.956, 16.402], [8.488, 0.658, 22.292], [8.01, 0.317, 13.954], [10.522, 9.012, 20.496], [8.612, 3.785, 22.506], [10.169, 5.284, 18.5], [1.385, 7.895, 19.104], [9.322, 2.193, 18.797], [2.77, 7.401, 21.589], [1.765, 9.332, 21.337], [3.878, 2.668, 14.771], [5.148, 4.06, 17.262], [6.473, 0.508, 15.591], [8.369, 5.032, 17.557], [2.898, 0.358, 11.882], [2.67, 6.575, 11.074], [4.891, 4.124, 11.6], [5.027, 7.942, 17.62], [5.981, 8.61, 14.691], [9.09, 8.316, 14.316], [3.446, 2.872, 12.776], [3.053, 10.104, 14.315], [0.637, 2.11, 16.754], [1.096, 9.038, 12.199], [7.158, 2.1, 12.548], [4.882, 2.201, 9.344]]}, "run_times": ["melt and quench of 2 cells with the learned potential PET-MAD, 64 runs (158 atoms): 2,385 to 8,023 s each on 4 vCPUs (AMD EPYC, Intel Xeon).", "r²SCAN relaxation in VASP, 128 runs (158 atoms): 841 to 3,343 s each on 16 vCPUs (AMD EPYC, Intel Xeon).", "HSE06 single point in VASP, 4 runs (158 atoms): 1,158 to 1,667 s each on 16 vCPUs (AMD EPYC, Intel Xeon)."]}